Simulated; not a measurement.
{"formula": "GaNbO4", "space_group": "Pnc2", "property": "Raman spectrum", "method": {"name": "harmonic modes at Γ, from force constants, Born charges and Raman tensors by perturbation theory in r²SCAN, with Placzek's formula for a powder's areas at 532 nm and 300 K, off resonance", "program": "The DFT code, with our own scripts for the modes, their symmetries and their areas", "known_error": "In our tests on 40 insulators, half of 110 measured Raman lines were met within 1.4%, and nine in ten within 7%; the line of largest area was the one that is measured strongest in 8 of 10 crystals (whose spectra we took from memory), and no efficiency was set against a measured one."}, "notes": ["Strongest means of largest area. Widths aren't calculated, and a narrow line may stand taller.", "Only a few kinds of bond are examined in naming a mode's motion, so it may also stretch others.", "Polar modes are given at their transverse frequencies, with only the Raman area that is scattered within about 15 cm⁻¹ of those. Their longitudinal and oblique waves scatter at other frequencies, and are left out of the lines, the total and the shares.", "Stability away from Γ wasn't calculated.", "The remaining notes are on the crystal's structure and ground state.", "In a wide-gap oxide of Ti, V, Nb, Ta, Mo or W, the gap in r²SCAN is typically 0 to 15% below the measured edge of absorption, by our tests."], "caution": "Some of these results are doubtful; see the notes after them.", "structure": {"cell": {"a": 4.913, "b": 4.657, "c": 5.58}, "sites": [["Ga", "2a", 0, 0, 0], ["Nb", "2b", 0.5, 0, 0.3658], ["O", "4c", 0.1809, 0.2295, 0.2783], ["O", "4c", 0.3248, 0.7241, 0.5569]], "relaxed_in": "r²SCAN", "starting_structure": "a calculated one from the Alexandria database"}, "values": {"lines_allowed_by_symmetry": 33, "strongest_line_cm-1": 451, "strongest_line_percent_of_area": 25, "strongest_line_efficiency_1e-9_per_cm_per_sr": 290, "total_efficiency_1e-9_per_cm_per_sr": 1200, "lines": [{"frequency_cm-1": 119, "symmetry": "B1", "area_percent_of_strongest": 6, "kinetic_energy_and_motion": "Ga 62%, Nb 29%"}, {"frequency_cm-1": 145, "symmetry": "A1", "area_percent_of_strongest": 2, "kinetic_energy_and_motion": "Ga 53%, Nb 37%"}, {"frequency_cm-1": 176, "symmetry": "B2", "area_percent_of_strongest": 4, "kinetic_energy_and_motion": "Ga 63%, Nb 34%"}, {"frequency_cm-1": 186, "symmetry": "B1", "area_percent_of_strongest": 3, "kinetic_energy_and_motion": "O 76%"}, {"frequency_cm-1": 199, "symmetry": "A2", "area_percent_of_strongest": 8, "kinetic_energy_and_motion": "Ga 73%, Nb 17%"}, {"frequency_cm-1": 204, "symmetry": "B2", "area_percent_of_strongest": 1, "kinetic_energy_and_motion": "Nb 63%, Ga 24%"}, {"frequency_cm-1": 208, "symmetry": "B2", "area_percent_of_strongest": 3, "kinetic_energy_and_motion": "O 76%, Nb 19%"}, {"frequency_cm-1": 224, "symmetry": "B1", "area_percent_of_strongest": 2, "kinetic_energy_and_motion": "O 85%"}, {"frequency_cm-1": 256, "symmetry": "A2", "area_percent_of_strongest": 28, "kinetic_energy_and_motion": "Nb 56%, Ga 22%, O 21%"}, {"frequency_cm-1": 265, "symmetry": "B2", "area_percent_of_strongest": 18, "kinetic_energy_and_motion": "Ga 68%, Nb 24%"}, {"frequency_cm-1": 269, "symmetry": "A1", "area_percent_of_strongest": 5, "kinetic_energy_and_motion": "O 82%, Ga 15%"}, {"frequency_cm-1": 276, "symmetry": "B1", "area_percent_of_strongest": 7, "kinetic_energy_and_motion": "O 64%, Nb 34%"}, {"frequency_cm-1": 326, "symmetry": "A1", "area_percent_of_strongest": 12, "kinetic_energy_and_motion": "O 88%"}, {"frequency_cm-1": 332, "symmetry": "A2", "area_percent_of_strongest": "<1", "kinetic_energy_and_motion": "O 86%"}, {"frequency_cm-1": 340, "symmetry": "B2", "area_percent_of_strongest": 10, "kinetic_energy_and_motion": "O 97%"}, {"frequency_cm-1": 357, "symmetry": "B1", "area_percent_of_strongest": 2, "kinetic_energy_and_motion": "Ga 48%, O 30%, Nb 22%"}, {"frequency_cm-1": 370, "symmetry": "B1", "area_percent_of_strongest": 13, "kinetic_energy_and_motion": "O 75%; stretches Ga–O"}, {"frequency_cm-1": 412, "symmetry": "A2", "area_percent_of_strongest": 5, "kinetic_energy_and_motion": "O 96%"}, {"frequency_cm-1": 417, "symmetry": "A1", "area_percent_of_strongest": 14, "kinetic_energy_and_motion": "O 99%; stretches Ga–O"}, {"frequency_cm-1": 432, "symmetry": "B1", "area_percent_of_strongest": 14, "kinetic_energy_and_motion": "O 68%, Nb 16%, Ga 16%; stretches Ga–O"}, {"frequency_cm-1": 451, "symmetry": "A1", "area_percent_of_strongest": 100, "kinetic_energy_and_motion": "O 98%; stretches Nb–O"}, {"frequency_cm-1": 458, "symmetry": "A2", "area_percent_of_strongest": "<1", "kinetic_energy_and_motion": "O 97%; stretches Ga–O"}, {"frequency_cm-1": 459, "symmetry": "B2", "area_percent_of_strongest": 27, "kinetic_energy_and_motion": "O 91%; stretches Nb–O"}, {"frequency_cm-1": 490, "symmetry": "B2", "area_percent_of_strongest": 3, "kinetic_energy_and_motion": "O 91%; stretches Ga–O"}, {"frequency_cm-1": 501, "symmetry": "B2", "area_percent_of_strongest": 6, "kinetic_energy_and_motion": "O 97%; stretches Ga–O"}, {"frequency_cm-1": 540, "symmetry": "B1", "area_percent_of_strongest": 1, "kinetic_energy_and_motion": "O 79%, Nb 19%; stretches Nb–O"}, {"frequency_cm-1": 571, "symmetry": "A2", "area_percent_of_strongest": 1, "kinetic_energy_and_motion": "O 99%; stretches Ga–O"}, {"frequency_cm-1": 613, "symmetry": "A1", "area_percent_of_strongest": 8, "kinetic_energy_and_motion": "O 96%; stretches Nb–O"}, {"frequency_cm-1": 639, "symmetry": "A2", "area_percent_of_strongest": "<1", "kinetic_energy_and_motion": "O 92%; stretches Nb–O"}, {"frequency_cm-1": 678, "symmetry": "B2", "area_percent_of_strongest": "<1", "kinetic_energy_and_motion": "O 96%; stretches Nb–O and Ga–O"}, {"frequency_cm-1": 741, "symmetry": "A1", "area_percent_of_strongest": 79, "kinetic_energy_and_motion": "O 100%; stretches Nb–O and Ga–O"}, {"frequency_cm-1": 741, "symmetry": "B1", "area_percent_of_strongest": 26, "kinetic_energy_and_motion": "O 86%; stretches Nb–O"}, {"frequency_cm-1": 854, "symmetry": "A2", "area_percent_of_strongest": "<1", "kinetic_energy_and_motion": "O 97%; stretches Nb–O"}], "optical_modes_by_where_symmetry_allows_them": {"Raman": "8A2", "Raman and infrared": "7A1 + 9B1 + 9B2"}, "mean_electronic_permittivity": 5.06}, "ground_state": {"method": "r²SCAN", "program": "dft", "energy_above_hull_meV_per_atom": 22, "magnetic_order": "none"}, "notes_on_the_results": {"notes": ["The line at 741 cm⁻¹ is 79% as strong as the strongest, so the calculation's error could make them change places.", "In the vibration at 451 cm⁻¹, with the largest move of an atom taken as 0.1 Å, the first-order changes of length include −0.03 to +0.10 Å for Nb–O (1.88 to 2.19 Å long, and changing most at 2.19) and −0.05 to +0.04 Å for Ga–O (1.93 to 2.08 Å long, and changing most at 1.93).", "For the three strongest lines, the sites with at least 15% of the kinetic energy are: O2 (60%) and O1 (38%) in the A1 line at 451 cm⁻¹; O2 (56%) and O1 (44%) in the A1 line at 741 cm⁻¹; Nb (56%), Ga (22%) and O1 (16%) in the A2 line at 256 cm⁻¹. An element's sites are numbered in the structure's order.", "The remaining notes are on the crystal's structure and ground state.", "The crystal lies 22 meV per atom above another structure of this formula, one from the Materials Project in space group C2/m."]}, "run_times": {"this_property": ["r²SCAN DFPT Γ-point phonons, permittivity and Born charges with their ground state (12 atoms, 72 k-points, further k-points of its own for the field's response): 25 s on 16 vCPUs (AMD EPYC).", "r²SCAN DFPT Raman tensors and χ⁽²⁾ with their ground state (12 atoms, 48 k-points, 80-point k-mesh for the density and further k-points of its own for the field's response): 27 s on 16 vCPUs (AMD EPYC).", "Together these used 14 vCPU-minutes."]}}